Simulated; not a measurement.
{"formula": "Ti8NiCu3", "space_group": "P4/mmm", "property": "orbital make-up of the electronic states", "method": {"name": "r²SCAN, with Löwdin's projections of the states", "program": "our DFT code", "known_error": "In our tests on 61 crystals, our DFT code and VASP agreed within 0.05 eV on a centre and 1 point on a share nine times in ten, but another choice of orbitals often changes a share by 10 to 60% of itself, and typically moves a centre by 0.1 eV, or by 0.3 for an early metal's d and 0.7 for a metal's p."}, "notes": ["Our DFT code projects the states on free atoms' orbitals, made orthogonal by Löwdin's method, and our own script averages over energy, so counts and shares are approximate.", "A shell's centre is the mean energy of the middle 80% of its filled states, over all its element's atoms, and its marks are the means around their 10% and 90% points. Its count includes its share of the bonds, so a formally empty shell has one too.", "Energies are from the Fermi level, and states are counted down to −12 eV, or −17 for Ti 3d. A shell may have gaps between its marks, so its centre is a mean and needn't be a level. Weight in a distant band can pull a mark far out, and the centre too.", "Densities of states are of both spins, and are converged to about 5%, except beside narrow peaks and in dips. Those at the Fermi level are averaged over about 0.1 eV, so beside a steep edge they take in its tail.", "The rest of the states lies in shells that aren't named, such as most elements' outer s, or in no orbital, as between the atoms. Most metals' empty p shells aren't projected on, so their neighbours' counts and shares take in part of that weight."], "caution": "The crystal's structure or ground state is in some doubt; see the notes after the results.", "values": {"filled_shells": {"Ti 3d": {"electrons_per_atom": 3.0, "centre_eV": -1.48, "lower_mark_eV": -3.7, "upper_mark_eV": -0.5}, "Ni 3d": {"electrons_per_atom": 8.8, "centre_eV": -2.57, "lower_mark_eV": -3.4, "upper_mark_eV": -1.2}, "Cu 3d": {"electrons_per_atom": 9.7, "centre_eV": -3.52, "lower_mark_eV": -4.1, "upper_mark_eV": -2.5}}, "states_at_the_fermi_level_per_eV_per_atom": 0.54, "mean_states_per_eV_per_atom_in_ranges_from_the_fermi_level": {"−1.5 to 0 eV": 1.1, "−0.3 to 0 eV": 0.5, "0 to 0.3 eV": 0.57, "0 to 1.5 eV": 1.31}, "shares_at_the_fermi_level_percent": {"Ti 3d": 59, "Ni 3d": 8, "Cu 3d": 3, "the rest": 30}, "states_at_the_fermi_level_per_eV_per_atom_of_its_element": {"Ti 3d": 0.48, "Ni 3d": 0.53, "Cu 3d": 0.068}}, "structure": {"cell": {"a": 2.94, "c": 20.867}, "sites": [["Ti", "2g", 0, 0, 0.1641], ["Ti", "2g", 0, 0, 0.3279], ["Ti", "2h", 0.5, 0.5, 0.0746], ["Ti", "2h", 0.5, 0.5, 0.4181], ["Ni", "1a", 0, 0, 0], ["Cu", "1b", 0, 0, 0.5], ["Cu", "2h", 0.5, 0.5, 0.2459]], "relaxed_in": "r²SCAN", "starting_structure": "a calculated one from the Materials Project"}, "ground_state": {"method": "r²SCAN", "program": "our DFT code", "energy_above_hull_meV_per_atom": 1, "magnetic_order": "antiferromagnetic", "kind_of_order_is_decided_in_this_method": false}, "notes_on_the_results": {"notes": ["Within 1.5 eV of the Fermi level the density of states, per eV and atom and averaged over about 0.1 eV, is highest (2.25) at +1.35 eV. Within 1.5 eV of the Fermi level it is lowest (0.50) at −0.20 eV.", "The remaining notes are on the crystal's structure and ground state.", "The magnetic order is undecided, since the lowest states are too close to rank with confidence. Only some starts reach its moments, and DFT often gives such a metal moments that the real one lacks, so this one's may not be real."]}, "run_times": {"this_property": ["Our DFT code, r²SCAN single point with density of states (24 atoms, 9×9×9 k-mesh, 16×16×16 k-mesh for the density of states, spin-polarised): 4.2 min on 16 vCPUs (AMD EPYC)."]}}